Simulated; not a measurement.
{"formula": "Sn2TeSe2", "space_group": "Immm", "property": "Mössbauer parameters", "of": {"nucleus": "119Sn"}, "method": {"name": "r²SCAN+rVV10", "program": "dft", "known_error": "In our tests its isomer shifts missed 27 measured ones by 0.12 mm/s on average, and its splittings were typically a quarter off, and too large for tin(II)."}, "notes": ["The parameters are for atoms at rest. Velocities are for the γ ray of 23.87 keV. The splitting has the sign of eQVzz, for the excited level's tabulated quadrupole moment Q of −132 mb (Stone, IAEA, INDC(NDS)-0833, 2021).", "The isomer shift is against CaSnO₃ or SnO₂, from the density at the nucleus by a straight line that is fitted to the measured shifts of 27 sites. How well it ranks similar crystals hasn't been tested.", "Spin–orbit coupling is left out, which can move the gradients at and beside Sn and Te. In our tests it moved some heavy elements' by next to nothing, and Bi's in Bi₂Se₃ by over half."], "values": {"sites": {"Sn": {"isomer_shift_mm_per_s": 2.59, "quadrupole_splitting_mm_per_s": -0.72, "Vzz_1e21_V_per_m2": 8.66, "asymmetry": 0.11, "Vzz_axis": "along b (towards a neighbouring Se)"}}}, "structure": {"cell": {"a": 4.134, "b": 5.736, "c": 12.188}, "sites": [["Sn", "4i", 0, 0, 0.1773], ["Te", "2b", 0, 0.5, 0.5], ["Se", "4j", 0.5, 0, 0.3302]], "relaxed_in": "r²SCAN+rVV10", "starting_structure": "a calculated one from the Alexandria database"}, "ground_state": {"method": "r²SCAN+rVV10", "program": "dft", "energy_above_hull_meV_per_atom": 79, "magnetic_order": "none"}, "notes_on_the_results": {"notes": ["By Löwdin's projections, Sn's valence shell holds 1.59 s and 2.00 p electrons, of which the p orbital along the axis of Vzz holds 0.62 electrons, and the two across it 0.69 each on average. These counts move charge from anions to cations, so they compare only between sites with like neighbours, and to about 0.03 electron. In our tests an imbalance of under 0.2 electron followed the gradient poorly. In a few test crystals an s electron was worth about +3.6 mm/s of shift, and a p electron −0.4."]}, "run_times": {"this_property": ["r²SCAN+rVV10 single point with electric field gradients, 2 runs (5 atoms): 12 s (1,296 k-points) and 14 s (2,880 k-points) on 16 vCPUs (Intel Xeon).", "r²SCAN+rVV10 single point (5 atoms, 576 k-points): 25 s on 4 vCPUs (Intel Xeon).", "Together these used 8.6 vCPU-minutes."]}}